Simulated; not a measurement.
{"formula": "Ag2VO2(AsO4)", "space_group": "P-1", "property": "band gap under pressure", "method": {"name": "r²SCAN, from cells of slightly less and more volume with the shape and atoms relaxed, at 0 K", "program": "dft", "known_error": "In our tests of r²SCAN on nine mostly stiff crystals without moments, the gap's dE/d ln V was on average 1.0 eV from the measured one and its dE/dP 7 meV per GPa, though a soft crystal's error per GPa can be many times that."}, "notes": ["The remaining notes are on the crystal's structure and ground state.", "A crystal with this formula and space group has been made, but this one began from another, predicted structure, and needn't have the same arrangement of atoms.", "r²SCAN puts Cu's and Ag's filled d levels too high, so such a compound's gap is typically 0.8 to 1.5 eV too narrow, and can close."], "caution": "Some of these results are doubtful; see the notes after them.", "structure": {"cell": {"a": 6.376, "b": 6.423, "c": 7.098, "alpha": 64.15, "beta": 87.3, "gamma": 89.47}, "sites": [["Ag", "2i", 0.0954, 0.3133, 0.3485], ["Ag", "2i", 0.1151, 0.89, 0.2106], ["V", "2i", 0.42, 0.8804, 0.7296], ["As", "2i", 0.3503, 0.3461, 0.8094], ["O", "2i", 0.119, 0.3963, 0.6927], ["O", "2i", 0.2314, 0.7896, 0.9083], ["O", "2i", 0.2952, 0.0022, 0.5001], ["O", "2i", 0.3115, 0.2258, 0.0741], ["O", "2i", 0.4947, 0.5925, 0.7201], ["O", "2i", 0.4966, 0.1653, 0.7421]], "relaxed_in": "r²SCAN", "starting_structure": "a calculated one from the Alexandria database"}, "values": {"gap_slope_with_pressure_meV_per_GPa": 13.6, "gap_slope_with_log_volume_eV": -0.73, "least_direct_gap_slope_with_log_volume_eV": -0.64, "hydrostatic_bulk_modulus_GPa": 53.8}, "ground_state": {"method": "r²SCAN", "program": "dft", "energy_above_hull_meV_per_atom": 1, "band_gap_eV": 1.7, "magnetic_order": "none"}, "notes_on_the_results": {"notes": ["With 2% less and more volume (steps of 0.02 in ln V), and the shape and atoms relaxed, the pressure changes by +1.15 and −1.01 GPa, which is a bulk modulus of 53.8 GPa. Each 1% of volume changes a by 0.29%, b by 0.09% and c by 0.54%, and the angles too.", "The r²SCAN gap changes by +16 meV when squeezed and by −13 meV when stretched, so dE/d ln V is −0.73 eV and dE/dP is 13.6 meV per GPa.", "The least direct gap changes by +10 meV when squeezed and by −15 meV when stretched, so its dE/d ln V is −0.64 eV and its dE/dP is 11.9 meV per GPa.", "A slope of under 1 eV in the volume is within the method's error, so even its sign is unsure."]}, "run_times": {"this_property": ["r²SCAN relaxation in a fixed cell, 11 runs (20 atoms, 150 k-points): from 39 s (4 steps) to 2.0 min (7 steps) on 16 vCPUs (Intel Xeon), summing to 14 min.", "r²SCAN single point with band energies, 3 runs (20 atoms, 36 k-points, bands at 72 k-points): 8 to 20 s each on 16 vCPUs, summing to 44 s.", "Together these used 3.8 vCPU-hours."]}}